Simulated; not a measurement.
{"formula": "CaMg", "space_group": "Pm-3m", "property": "Bader charges", "method": {"name": "r²SCAN, with Bader's analysis of the density", "program": "our DFT code", "known_error": "In our tests on over 100 crystals, our DFT code's and VASP's mean charges of an element differed by 0.01 e in the median, and by about 0.3 e at most, in perchlorates, where our DFT code's match a calculation with all the electrons."}, "notes": ["A Bader charge is not an oxidation state: in a salt it's usually smaller, and in an alloy it also counts how the atoms share the space.", "Our own script averages the atoms' charges, and gives any maximum of the density on a bond between two like atoms of a non-metal or metalloid to those atoms.", "Electrons between the atoms, as in an electride, count as an atom's unless the density has a maximum there."], "structure": {"cell": {"a": 3.972}, "sites": [["Ca", "1a", 0, 0, 0], ["Mg", "1b", 0.5, 0.5, 0.5]], "relaxed_in": "r²SCAN", "starting_structure": "a calculated one from the Materials Project"}, "values": {"mean_charges_e": {"Ca": 1.2, "Mg": -1.2}, "mean_basin_volumes_Å3": {"Ca": 18.4, "Mg": 44.3}}, "ground_state": {"method": "r²SCAN", "program": "our DFT code", "energy_above_hull_meV_per_atom": 18, "magnetic_order": "none"}, "notes_on_the_results": {"notes": ["The remaining notes are on the crystal's structure and ground state.", "The crystal's relaxation began in space group Pmma with 4 atoms in the primitive cell, and ended within 0.03 Å of the higher symmetry of space group Pm-3m."]}, "run_times": {"this_property": ["Our DFT code, r²SCAN single point with Bader charges (2 atoms, 3,456 k-points): 4 s on 4 vCPUs (Intel Xeon)."]}}